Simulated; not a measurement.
{"material": "amorphous Si₆₂B₃₈ oxide", "family": "silicate glasses and oxynitrides", "design": {"base": "Si", "second": "B", "second_percent": 38, "third": null, "third_percent": 0, "fourth": null, "fourth_percent": 0, "nitrogen": 0}, "nominal_atomic_percent": {"B": 13.52, "O": 64.41, "Si": 22.06}, "method": "One cell of this glass, which learned potentials quenched from the melt and DFT then relaxed. One cell's values scatter about the glass's. Springs kept the hot anions from pairing. So fast a quench leaves more disorder than a real glass has, and the composition may really crystallise or unmix. VASP then calculated the cells in r²SCAN+rVV10 at one k-point, without spin. A cell counts as relaxed if no force is over 0.15 eV/Å. A learned potential proposes how the ions follow a strain or a field, and directions in which it slides are pinned. That can leave one cell's modulus a fifth too high. The moduli are Voigt's averages, an upper bound. Neighbours are counted within 1.32 times the cation's usual distance to its three nearest anions, and their means are over the cations. The mean bond length averages each kind of bond's median. The formation energy is from the elements' crystals and molecules, whose runs had their own cutoff and k-meshes, with no correction. The electrons' responses are plain r²SCAN's. The spectrum is of independent electrons on a finer mesh, with the empty bands raised by HSE06's shift. Tauc's line is fitted where α is 30,000 to 200,000 per cm, and no gap is given where it ends well below the cells' lowest transitions. The index is at 633 nm, from ε∞ in a finite field, with that spectrum's dispersion.", "check_against_measurements": {"summary": "Against measurements on dense films and bulk glasses of oxides and oxynitrides, this method's mean error, and its root-mean-square error in a change, were: density 1% low and 5% (45 cases); Young's modulus 18% low and 21% (29 cases); index 1% high and 3% (34 cases); dielectric constant κ 3% low and 37% (76 cases); Tauc gap 13% low and 23% (31 cases, and 1 with no value). Over amorphous materials of all sorts, they were 1% high and 2% for 50 bond lengths, and 1% high and 13% for 53 coordination numbers. No formation energy or thermal conductivity was compared.", "properties": {"density": {"bar": "met", "least_change_taken_as_resolved": "12%"}, "Young's modulus": {"bar": "missed, with an error in a change of 21% (23% among films), against a bar of 11% and 64% for predicting no change", "least_change_taken_as_resolved": "26%"}, "refractive index": {"bar": "missed, with an error in a change of 4.1% among films, against a bar of 3.5% and 19% for predicting no change", "least_change_taken_as_resolved": "7%"}, "dielectric constant κ": {"bar": "missed, with an error in a change of 37% (45% among films), against a bar of 15% and 90% for predicting no change", "least_change_taken_as_resolved": "57%"}, "Tauc gap": {"bar": "missed, with an error in a change of 23%, against a bar of 9% and 39% for predicting no change", "least_change_taken_as_resolved": "26%"}, "mean bond length": {"bar": "missed, with an error in a change of 2.7% among films, against a bar of 2% and 22% for predicting no change", "least_change_taken_as_resolved": "4%"}, "mean coordination number": {"bar": "missed, with an error in a change of 13% (15% among films), against a bar of 10% and 69% for predicting no change", "least_change_taken_as_resolved": "17%"}}}, "atoms_in_the_cell": {"B": 14, "O": 65, "Si": 22}, "density_g_per_cm3": 2.096, "youngs_modulus_gpa": 48.211, "mean_coordination": 3.611, "mean_bond_length_angstrom": 1.536, "formation_energy_ev_per_atom": -2.826, "static_dielectric_constant": 3.694, "refractive_index": 1.464, "tauc_gap_ev": 8.227, "bulk_modulus_gpa": 30.753, "shear_modulus_gpa": 19.46, "electronic_dielectric_constant": 2.121, "hse06_gap_between_levels_at_gamma_ev": 7.448, "failures": [], "structure_from_the_learned_potential": {"cubic_cell_side_angstrom": 11.256, "positions_angstrom": {"B": [[7.946, 7.516, 7.961], [8.509, 4.498, 2.217], [6.112, 1.72, 5.322], [3.449, 10.478, 6.817], [8.055, 2.367, 3.552], [6.09, 9.293, 1.42], [2.059, 2.297, 7.473], [1.886, 8.905, 3.024], [7.515, 7.501, 0.951], [1.188, 5.097, 1.387], [2.23, 5.171, 3.582], [11.129, 4.749, 4.48], [0.578, 9.59, 10.196], [3.078, 7.944, 7.146]], "O": [[0.837, 10.931, 10.132], [5.726, 0.331, 9.988], [6.869, 10.103, 0.614], [0.68, 8.396, 3.394], [3.104, 0.125, 5.853], [1.122, 8.812, 11.164], [2.746, 6.926, 6.295], [6.103, 0.431, 5.798], [10.67, 1.092, 5.68], [5.106, 6.968, 5.272], [3.512, 7.642, 8.396], [2.242, 4.894, 2.251], [3.348, 2.64, 7.734], [2.541, 8.251, 2.025], [7.203, 6.354, 0.287], [3.902, 9.62, 10.133], [10.415, 10.56, 3.153], [2.969, 9.213, 6.659], [4.214, 10.889, 7.869], [8.533, 10.857, 5.296], [11.047, 3.374, 4.48], [3.243, 7.24, 10.967], [4.927, 9.832, 1.897], [6.596, 10.96, 3.393], [3.404, 5.312, 4.236], [10.972, 9.028, 9.291], [3.233, 0.825, 10.042], [10.058, 2.627, 10.78], [5.466, 1.144, 1.37], [7.133, 2.141, 4.524], [8.29, 3.69, 3.29], [4.326, 4.84, 6.659], [8.625, 8.259, 0.63], [5.517, 2.855, 10.621], [1.561, 1.297, 4.141], [4.078, 0.645, 3.465], [5.087, 2.563, 5.622], [5.659, 7.778, 9.953], [10.998, 1.51, 1.73], [1.039, 6.31, 0.788], [8.587, 9.964, 9.831], [1.333, 1.558, 8.366], [1.319, 2.164, 10.971], [8.783, 5.83, 2.46], [8.428, 4.028, 0.955], [9.476, 8.062, 3.774], [7.679, 1.61, 0.031], [1.464, 2.728, 6.327], [2.357, 10.025, 3.63], [10.038, 5.538, 4.729], [7.981, 6.859, 9.15], [10.817, 9.664, 5.495], [7.857, 3.635, 9.666], [7.61, 6.615, 4.703], [8.906, 8.443, 7.669], [0.292, 4.09, 1.159], [9.836, 10.834, 7.648], [6.915, 7.261, 7.118], [6.507, 8.039, 1.744], [5.799, 5.247, 9.563], [6.593, 9.094, 5.243], [9.38, 10.868, 0.885], [8.708, 1.353, 2.905], [5.874, 3.16, 7.988], [1.051, 5.38, 4.247]], "Si": [[0.554, 2.103, 5.146], [8.51, 2.978, 10.993], [9.848, 0.458, 2.181], [6.987, 10.621, 4.935], [6.581, 7.509, 5.551], [4.076, 8.049, 9.85], [9.966, 10.944, 6.041], [9.593, 9.568, 8.626], [5.246, 0.044, 2.531], [6.243, 3.705, 9.448], [8.406, 9.813, 0.171], [4.304, 11.035, 9.476], [2.746, 0.192, 4.269], [10.64, 9.168, 3.957], [1.658, 1.042, 9.875], [3.881, 5.983, 5.622], [0.041, 2.605, 0.571], [1.972, 7.639, 0.631], [6.069, 1.417, 11.155], [9.014, 6.511, 3.933], [4.623, 3.296, 6.977], [6.665, 6.513, 10.03]]}}, "structure_relaxed_by_dft": {"cubic_cell_side_angstrom": 11.275, "positions_angstrom": {"B": [[7.95, 7.554, 7.992], [8.488, 4.523, 2.194], [6.121, 1.734, 5.324], [3.424, 10.509, 6.843], [8.07, 2.376, 3.551], [6.134, 9.263, 1.468], [2.06, 2.299, 7.478], [1.889, 8.919, 3.027], [7.581, 7.49, 1.004], [1.192, 5.103, 1.378], [2.245, 5.188, 3.571], [11.148, 4.736, 4.457], [0.582, 9.617, 10.217], [3.069, 7.968, 7.17]], "O": [[0.849, 10.958, 10.17], [5.746, 0.324, 9.992], [6.876, 10.058, 0.606], [0.689, 8.404, 3.42], [3.097, 0.117, 5.851], [1.102, 8.831, 11.194], [2.759, 6.967, 6.287], [6.125, 0.444, 5.804], [10.712, 1.068, 5.673], [5.125, 6.998, 5.288], [3.553, 7.639, 8.398], [2.251, 4.917, 2.238], [3.348, 2.659, 7.73], [2.532, 8.267, 2.016], [7.216, 6.377, 0.306], [3.903, 9.64, 10.123], [10.452, 10.573, 3.161], [2.897, 9.254, 6.744], [4.221, 10.932, 7.869], [8.553, 10.891, 5.305], [11.056, 3.36, 4.478], [3.222, 7.265, 10.968], [4.965, 9.8, 1.943], [6.623, 10.995, 3.396], [3.416, 5.366, 4.224], [11.007, 9.064, 9.292], [3.246, 0.826, 10.054], [10.067, 2.62, 10.816], [5.456, 1.095, 1.349], [7.131, 2.168, 4.513], [8.299, 3.695, 3.256], [4.32, 4.86, 6.647], [8.679, 8.26, 0.654], [5.523, 2.846, 10.632], [1.572, 1.302, 4.129], [4.095, 0.622, 3.47], [5.088, 2.567, 5.634], [5.658, 7.79, 10.002], [11.018, 1.502, 1.729], [1.03, 6.32, 0.781], [8.625, 9.978, 9.865], [1.35, 1.548, 8.378], [1.318, 2.168, 10.984], [8.729, 5.867, 2.452], [8.429, 4.062, 0.926], [9.491, 8.078, 3.76], [7.68, 1.618, 0.061], [1.458, 2.717, 6.328], [2.358, 10.043, 3.63], [10.055, 5.537, 4.67], [7.976, 6.894, 9.182], [10.817, 9.661, 5.51], [7.863, 3.606, 9.672], [7.647, 6.64, 4.753], [8.924, 8.465, 7.697], [0.298, 4.088, 1.162], [9.849, 10.861, 7.662], [6.914, 7.316, 7.146], [6.598, 8.034, 1.837], [5.826, 5.254, 9.61], [6.614, 9.123, 5.243], [9.368, 10.887, 0.911], [8.743, 1.352, 2.936], [5.867, 3.192, 7.999], [1.063, 5.348, 4.242]], "Si": [[0.559, 2.097, 5.139], [8.518, 2.979, 11.013], [9.868, 0.454, 2.196], [7.009, 10.651, 4.94], [6.599, 7.542, 5.572], [4.079, 8.064, 9.861], [9.985, 10.958, 6.053], [9.618, 9.593, 8.644], [5.26, 0.017, 2.535], [6.248, 3.71, 9.465], [8.429, 9.809, 0.184], [4.317, 11.057, 9.478], [2.751, 0.189, 4.266], [10.66, 9.176, 3.964], [1.668, 1.044, 9.892], [3.892, 6.018, 5.618], [0.043, 2.604, 0.575], [1.957, 7.655, 0.623], [6.074, 1.406, 11.169], [9.018, 6.531, 3.927], [4.622, 3.318, 6.977], [6.674, 6.534, 10.076]]}}, "run_times": ["melt and quench on the learned potential PET-MAD-S 1.6 (with VASP's single points, to correct its pressure), 6 runs (101 to 104 atoms): 5,650 to 7,443 s each on 4 vCPUs (AMD EPYC).", "r²SCAN+rVV10 relaxation in VASP, 6 runs (101 to 104 atoms): 232 to 429 s each on 16 vCPUs (AMD EPYC, Intel Xeon).", "r²SCAN response to a field in VASP, 4 runs (101 to 104 atoms): 1,129 to 1,449 s each on 16 vCPUs (AMD EPYC).", "r²SCAN response to a field in VASP (again, by damped steps, as the Born charges had missed their sum rule), 4 runs (101 to 104 atoms): 959 to 2,070 s each on 16 vCPUs (AMD EPYC, Intel Xeon).", "r²SCAN+rVV10 force constants in VASP, 4 runs (101 to 104 atoms): 422 to 773 s each on 16 vCPUs (AMD EPYC, Intel Xeon).", "r²SCAN+rVV10 elastic constants in VASP, 6 runs (101 to 104 atoms): 752 to 1,193 s each on 16 vCPUs (AMD EPYC).", "HSE06 levels in VASP, 4 runs (101 to 104 atoms): 120 to 221 s each on 16 vCPUs (AMD EPYC, Intel Xeon).", "r²SCAN optical spectrum in VASP, 4 runs (101 to 104 atoms): 351 to 750 s each on 16 vCPUs (AMD EPYC, Intel Xeon)."]}